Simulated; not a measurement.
{"material": "amorphous SiO₂/largely crystalline HfO₂ with an oxide layer of 50% Mg and 50% Sc", "family": "dipole layers between amorphous silica and largely crystalline hafnia", "design": {"dopant": "Sc", "codopant": "Mg", "share": 50}, "added_cations_1e14_per_cm2": {"Mg": 3.63, "Sc": 3.63}, "method": "Learned potentials made this structure. NEP89 quenched the two films, and PET-MAD relaxed them, and then, with every mass set to 25 u, melted the middle of the stack at 5000 K, held it at 3200 K for 4.5 ps, cooled it to 1400 K in 9 ps and then to 100 K, and relaxed it. r²SCAN at 500 eV (PAW, Γ point, dipole correction) then relaxed it for up to 12 steps, towards 0.12 eV/Å. Atoms tagged 0 stayed where the potentials put them, and those tagged 2 moved as one body. The undoped stacks' and crystalline oxides' values were calculated beforehand in the DFT code, with the same PAW files. A threshold shift is the vacuum step of a blank, which is the same stack with a layer of HfO₂, less this stack's.", "check_against_measurements": "This method missed its check: for six elements, differences between mean shifts were 0.32 V off, where 0.25 was allowed and predicting no change gives 0.44. That supports a large change's direction, and not its size. The other quantities are unchecked. Measured with Sc alone, in other stacks: −0.05 V for a whole film of its oxide, with fixed charge taken out (Adachi et al., ECS Transactions 11(4), 157, 2007).", "limits": "There is no silicon channel, gate metal or fixed charge, and the layer was put at the interface by hand. The potentials have no explicit long-range electrostatics. PET-MAD's energies favour large dipoles more than r²SCAN's do, so it probably exaggerates differences between layers. The slab's free faces can set its gap. The melt's height is fixed by an assumed volume for each oxide, which the added thickness mostly repeats.", "note": "This is one small glass. Its step scatters from glass to glass by 0.6 to 1.2 V, depending on the layer, so only the mean of many is a prediction. A state's shares are as the DFT code divides it among the atoms, and another division would give other shares.", "zero_of_the_shifts": "The blank only adds HfO₂ to HfO₂, which should shift nothing, yet its vacuum step lies 0.26 ± 0.05 V from that of the stack with no layer, for an unknown cause. So the zero of these shifts is unsure by about that much, and those from the blank were mostly more negative than the measured ones.", "threshold_shift_of_all_cells_V": {"mean": -0.277, "standard_error": 0.072, "cells": 128, "mean_from_the_stack_with_no_layer": -0.012}, "r2SCAN": {"vacuum_step_hafnia_less_silica_eV": -1.26, "slab_gap_eV": 4.111, "highest_filled_state_shares": {"Si": 0.02, "O": 0.95, "Hf": 0.02, "Mg": 0.0, "Sc": 0.01}, "lowest_empty_state_shares": {"Si": 0.0, "O": 0.39, "Hf": 0.61, "Mg": 0.0, "Sc": 0.0}, "threshold_shift_V": -0.605, "largest_force_left_eV_per_angstrom": 0.08, "dopants": {"Mg": {"effective_coordination_number": 4.39, "oxygen_bond_angstrom": 2.051, "share_of_its_oxygens_on_Si": 0.59, "share_of_its_oxygens_on_Hf": 0.41}, "Sc": {"effective_coordination_number": 4.82, "oxygen_bond_angstrom": 2.077, "share_of_its_oxygens_on_Si": 0.53, "share_of_its_oxygens_on_Hf": 0.68}}, "Si_O_Si_bridges": 40, "oxygens_on_one_Si": 16, "O_O_bonds": 0}, "structure_from_the_learned_potentials": {"cell_angstrom": [10.5, 10.5, 28.0], "elements": "Si O O O O Si O Si O O O O O O O O Si O O O O Si Si O Si Si Si Si O O O O O O O O O Si O O O Si Si O O O Si O Si Si Si Si O O Si O O O O O O O Si Si O O Si Si O Si O O O O O O O Hf O O O O O O Hf Hf Hf Hf Hf Hf Hf O O Hf Hf Hf Hf Hf Hf Hf Hf Hf Hf O O O O O Hf O O O Hf O O Hf O O O O O O O O O O O O O Hf O O Hf O O O O O Hf O O O O O O Mg Sc O O O Sc O Sc O Sc O O Mg Mg Mg O O", "tags": "000001100110010111111111100010001000000110111110011101001001010011111110221112121112121112222121111112212212211121221112221222122211222211122112111111111111111111", "positions_angstrom": [[9.438, 1.567, 7.322], [3.667, 6.087, 7.482], [10.252, 8.343, 5.702], [7.912, 2.169, 7.475], [0.241, 3.894, 8.603], [6.904, 1.138, 13.394], [9.134, 0.303, 18.661], [0.986, 3.529, 7.23], [6.335, 0.138, 7.237], [8.526, 6.499, 12.636], [6.132, 1.847, 12.038], [3.45, 8.221, 9.005], [4.907, 9.695, 5.345], [0.229, 10.23, 13.595], [9.073, 8.654, 8.201], [9.701, 5.038, 14.39], [0.929, 7.149, 11.27], [2.024, 2.01, 15.315], [0.999, 5.754, 10.4], [8.795, 10.457, 15.814], [6.899, 2.187, 14.704], [9.705, 6.531, 13.769], [3.878, 8.739, 15.342], [2.429, 7.618, 11.568], [10.237, 5.02, 9.673], [6.342, 1.71, 7.592], [2.511, 9.424, 8.415], [1.383, 8.343, 5.905], [10.279, 8.066, 10.572], [2.467, 2.821, 7.352], [5.47, 8.047, 7.285], [5.261, 2.635, 6.776], [0.096, 2.316, 12.937], [9.355, 0.16, 6.542], [1.267, 4.969, 6.556], [10.402, 2.577, 6.466], [9.43, 6.233, 8.942], [3.481, 10.419, 5.757], [10.253, 1.352, 8.716], [1.746, 10.235, 9.551], [5.428, 6.461, 9.337], [2.72, 5.62, 6.235], [3.169, 1.266, 14.384], [9.229, 4.5, 10.878], [5.915, 1.865, 9.219], [5.355, 7.707, 11.644], [2.585, 2.676, 11.736], [7.583, 8.795, 5.956], [6.082, 9.27, 6.421], [5.166, 1.537, 10.662], [6.27, 6.915, 10.66], [9.083, 7.706, 9.495], [2.229, 6.995, 5.471], [1.65, 2.172, 10.496], [9.071, 9.065, 6.613], [2.196, 9.582, 5.186], [2.816, 1.454, 12.821], [1.453, 8.596, 7.511], [3.56, 4.339, 5.569], [7.633, 7.696, 10.195], [3.37, 10.364, 7.397], [10.253, 0.434, 11.125], [4.518, 7.212, 8.294], [3.714, 2.834, 6.256], [0.458, 8.246, 17.039], [0.553, 6.719, 12.842], [10.001, 0.846, 12.687], [8.121, 5.076, 11.934], [2.101, 4.012, 12.507], [0.712, 0.953, 9.968], [4.133, 2.859, 11.054], [3.457, 1.497, 5.326], [0.409, 9.653, 20.787], [3.913, 1.879, 20.995], [9.467, 2.761, 15.38], [2.127, 8.434, 19.183], [7.436, 2.878, 17.092], [7.412, 0.406, 22.376], [5.721, 3.198, 19.166], [7.408, 9.652, 20.789], [4.4, 5.002, 13.404], [5.885, 5.68, 18.461], [2.244, 3.48, 19.06], [5.66, 6.813, 22.807], [7.47, 4.392, 18.602], [3.911, 0.405, 22.374], [9.244, 1.547, 17.009], [7.474, 9.514, 18.596], [2.071, 6.751, 16.423], [2.16, 8.244, 21.272], [9.161, 2.997, 21.291], [9.159, 4.371, 22.76], [2.162, 1.556, 22.811], [9.307, 6.961, 17.434], [5.66, 8.243, 21.271], [0.469, 9.678, 18.63], [2.243, 1.868, 17.485], [5.659, 1.856, 16.505], [7.886, 4.005, 15.148], [4.23, 4.495, 18.681], [3.726, 9.619, 18.624], [7.41, 5.663, 22.386], [3.91, 5.664, 22.385], [5.579, 8.823, 19.096], [9.16, 6.812, 22.806], [5.659, 9.618, 22.738], [9.582, 7.599, 14.962], [2.158, 4.371, 22.76], [5.661, 2.995, 21.292], [5.386, 8.215, 15.534], [6.7, 5.381, 11.164], [3.438, 10.187, 14.708], [0.41, 5.662, 22.384], [4.064, 0.683, 17.327], [3.908, 4.403, 20.806], [0.411, 0.406, 22.374], [5.934, 4.728, 15.643], [8.102, 5.434, 16.709], [2.091, 5.195, 14.988], [0.409, 4.404, 20.805], [5.66, 4.371, 22.76], [7.411, 4.405, 20.805], [2.113, 0.493, 18.963], [0.41, 1.882, 20.996], [9.163, 9.616, 22.739], [2.159, 6.812, 22.805], [3.208, 8.604, 16.862], [3.91, 7.127, 20.99], [0.409, 7.126, 20.988], [9.16, 8.242, 21.272], [9.122, 5.656, 18.978], [9.107, 3.122, 19.156], [2.162, 2.995, 21.291], [9.161, 1.555, 22.813], [7.41, 7.126, 20.988], [7.412, 1.881, 20.997], [6.659, 0.257, 17.219], [0.423, 2.8, 17.427], [0.241, 4.296, 18.737], [5.663, 1.556, 22.814], [2.161, 9.618, 22.74], [3.583, 5.781, 17.176], [9.244, 8.329, 19.09], [3.906, 9.652, 20.786], [6.228, 10.35, 14.006], [3.933, 8.864, 11.155], [10.429, 9.546, 15.356], [7.584, 8.096, 17.105], [4.474, 0.13, 10.684], [0.584, 5.707, 17.33], [2.757, 5.969, 13.142], [4.01, 3.169, 17.126], [0.623, 3.462, 14.366], [8.397, 0.872, 12.869], [4.064, 4.321, 15.279], [4.448, 2.2, 14.79], [7.551, 4.081, 13.066], [6.112, 6.582, 16.645], [7.012, 9.432, 15.516], [5.589, 3.911, 12.311], [2.902, 7.601, 14.637], [0.641, 0.362, 16.908]]}, "structure_after_r2SCAN": {"cell_angstrom": [10.5, 10.5, 28.0], "elements": "Si O O O O Si O Si O O O O O O O O Si O O O O Si Si O Si Si Si Si O O O O O O O O O Si O O O Si Si O O O Si O Si Si Si Si O O Si O O O O O O O Si Si O O Si Si O Si O O O O O O O Hf O O O O O O Hf Hf Hf Hf Hf Hf Hf O O Hf Hf Hf Hf Hf Hf Hf Hf Hf Hf O O O O O Hf O O O Hf O O Hf O O O O O O O O O O O O O Hf O O Hf O O O O O Hf O O O O O O Mg Sc O O O Sc O Sc O Sc O O Mg Mg Mg O O", "tags": "000001100110010111111111100010001000000110111110011101001001010011111110221112121112121112222121111112212212211121221112221222122211222211122112111111111111111111", "positions_angstrom": [[9.438, 1.567, 7.322], [3.667, 6.087, 7.482], [10.252, 8.343, 5.702], [7.912, 2.169, 7.475], [0.241, 3.894, 8.603], [6.994, 0.902, 13.268], [9.343, -0.027, 18.464], [0.986, 3.529, 7.23], [6.335, 0.138, 7.237], [8.586, 6.347, 12.581], [6.218, 1.636, 11.944], [3.45, 8.221, 9.005], [4.907, 9.695, 5.345], [0.343, 9.972, 13.427], [9.073, 8.654, 8.201], [9.819, 4.792, 14.219], [0.974, 7.108, 11.236], [2.193, 1.732, 15.136], [1.034, 5.724, 10.356], [8.952, 10.197, 15.665], [7.034, 1.948, 14.552], [9.793, 6.309, 13.676], [4.06, 8.473, 15.115], [2.48, 7.545, 11.517], [10.253, 5.018, 9.645], [6.342, 1.71, 7.592], [2.511, 9.424, 8.415], [1.383, 8.343, 5.905], [10.304, 8.024, 10.576], [2.467, 2.821, 7.352], [5.47, 8.047, 7.285], [5.261, 2.635, 6.776], [0.219, 2.08, 12.857], [9.355, 0.16, 6.542], [1.267, 4.969, 6.556], [10.402, 2.577, 6.466], [9.43, 6.233, 8.942], [3.481, 10.419, 5.757], [10.253, 1.352, 8.716], [1.757, 10.207, 9.55], [5.43, 6.462, 9.339], [2.72, 5.62, 6.235], [3.317, 1.001, 14.186], [9.274, 4.407, 10.81], [5.955, 1.837, 9.2], [5.386, 7.606, 11.689], [2.652, 2.505, 11.651], [7.583, 8.795, 5.956], [6.082, 9.27, 6.421], [5.223, 1.389, 10.598], [6.301, 6.866, 10.658], [9.096, 7.706, 9.499], [2.229, 6.995, 5.471], [1.683, 2.12, 10.412], [9.071, 9.065, 6.613], [2.196, 9.582, 5.186], [2.897, 1.209, 12.641], [1.453, 8.596, 7.511], [3.56, 4.339, 5.569], [7.644, 7.687, 10.204], [3.37, 10.364, 7.397], [10.262, 0.309, 11.024], [4.518, 7.212, 8.294], [3.714, 2.834, 6.256], [0.657, 7.963, 16.831], [0.634, 6.594, 12.788], [10.086, 0.632, 12.602], [8.155, 4.957, 11.845], [2.177, 3.814, 12.457], [0.721, 0.914, 9.924], [4.202, 2.703, 11.001], [3.457, 1.497, 5.326], [0.621, 9.288, 20.551], [4.125, 1.514, 20.759], [9.605, 2.504, 15.224], [2.351, 8.069, 18.94], [7.604, 2.578, 16.9], [7.624, 0.041, 22.14], [5.91, 2.85, 18.933], [7.62, 9.287, 20.553], [4.504, 4.812, 13.256], [6.076, 5.352, 18.277], [2.444, 3.125, 18.852], [5.872, 6.448, 22.571], [7.658, 4.079, 18.389], [4.123, 0.04, 22.139], [9.436, 1.301, 16.867], [7.668, 9.203, 18.376], [2.268, 6.501, 16.275], [2.372, 7.879, 21.036], [9.373, 2.632, 21.055], [9.371, 4.006, 22.525], [2.374, 1.191, 22.575], [9.493, 6.66, 17.221], [5.872, 7.878, 21.035], [0.67, 9.36, 18.414], [2.438, 1.545, 17.288], [5.825, 1.562, 16.308], [8.024, 3.738, 14.978], [4.425, 4.168, 18.471], [3.938, 9.296, 18.402], [7.622, 5.298, 22.15], [4.122, 5.298, 22.15], [5.779, 8.477, 18.868], [9.372, 6.447, 22.571], [5.871, 9.252, 22.502], [9.653, 7.331, 14.902], [2.37, 4.006, 22.524], [5.873, 2.63, 21.056], [5.56, 7.931, 15.323], [6.75, 5.313, 11.081], [3.586, 9.91, 14.466], [0.622, 5.297, 22.149], [4.242, 0.372, 17.101], [4.12, 4.038, 20.57], [0.623, 0.041, 22.139], [6.067, 4.438, 15.476], [8.253, 5.147, 16.523], [2.229, 4.96, 14.848], [0.621, 4.039, 20.569], [5.872, 4.006, 22.524], [7.623, 4.04, 20.569], [2.315, 0.149, 18.757], [0.622, 1.516, 20.76], [9.375, 9.251, 22.504], [2.371, 6.447, 22.569], [3.403, 8.345, 16.639], [4.122, 6.762, 20.754], [0.621, 6.761, 20.752], [9.372, 7.877, 21.036], [9.314, 5.316, 18.766], [9.322, 2.768, 18.894], [2.374, 2.63, 21.056], [9.373, 1.19, 22.577], [7.622, 6.761, 20.753], [7.624, 1.516, 20.761], [6.817, -0.032, 17.063], [0.648, 2.545, 17.168], [0.446, 3.991, 18.51], [5.875, 1.19, 22.578], [2.373, 9.253, 22.504], [3.758, 5.489, 17.015], [9.45, 7.993, 18.868], [4.118, 9.286, 20.551], [6.313, 10.129, 13.911], [3.972, 8.771, 11.155], [10.575, 9.283, 15.191], [7.753, 7.792, 16.912], [4.542, -0.016, 10.55], [0.782, 5.436, 17.154], [2.858, 5.774, 12.99], [4.184, 2.862, 16.914], [0.777, 3.236, 14.271], [8.485, 0.628, 12.774], [4.191, 4.052, 15.1], [4.599, 1.935, 14.562], [7.602, 3.898, 12.92], [6.283, 6.292, 16.462], [7.182, 9.158, 15.348], [5.681, 3.729, 12.19], [3.064, 7.335, 14.456], [0.822, 0.083, 16.715]]}, "run_times": ["melt and quench of 2 cells with the learned potential PET-MAD, 64 runs (162 atoms): 2,001 to 4,975 s each on 4 vCPUs (AMD EPYC, Intel Xeon).", "r²SCAN relaxation, 128 runs (162 atoms): 108 to 693 s each on 16 vCPUs (AMD EPYC, Intel Xeon).", "HSE06 single point, 4 runs (162 atoms): 415 to 692 s each on 16 vCPUs (AMD EPYC)."]}